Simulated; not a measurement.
{"formula": "Li2AcPuF8", "space_group": "I-4", "property": "relaxed structure and formation energy", "method": {"name": "r²SCAN", "program": "dft", "known_error": "On compounds of Pa to Cm in our tests, with or without rVV10, it missed over 50 measured formation enthalpies by 0.07 to 0.08 eV per atom and 147 volumes by 2.2% on average."}, "notes": ["A learned potential took the relaxation's first steps, and DFT finished it. No distortion of lower symmetry was looked for, except any that an order of spins or orbitals brings, so the crystal may be unstable against one.", "The values with spin–orbit coupling rest on a further run, with no atom moved and the spins started along c. All the others leave it out. With Pa to Cm we haven't tested the coupling's effect on the formation energy against measurement, and it can differ much between functionals and between programs.", "The hull is built from a list of measured and predicted phases of these elements, in the same method. Most of those were relaxed by a learned potential and then loosely by DFT, which in a few left the potential's cell as it was.", "In our tests the cohesive energies of Th to Cm missed by up to 1 eV per atom.", "The density takes Pu's mass number as 244.", "A label such as Li1 counts that element's sites, in the structure's order.", "The formation energy is relative to bcc Li, fcc Ac, distorted δ-Pu (not its usual form, antiferromagnetic in r²SCAN, unlike the real metal) and F₂ molecules.", "Our list of phases has no other structure of this formula, so none was compared.", "A partly filled 5f shell has several states in r²SCAN, and a calculation can end in one that is up to 0.1 eV per atom above the lowest, with another gap and another ranking of the magnetic orders.", "The moments on plutonium are the spins alone, without the orbital moment, which opposes the spin and is usually as large or larger. The real moments on plutonium, and their order, may be quite different, or they may vanish. With five 5f electrons plutonium's real moment is about 1 μB at most, and with six it is zero, so a larger spin here doesn't mean a larger real moment.", "Actinium and plutonium have no stable isotopes, so this crystal is radioactive.", "With spin–orbit coupling a gap in r²SCAN is usually too narrow, so it needn't be nearer the real one than the gap without.", "r²SCAN can choose the wrong magnetic order, or give one to a crystal that really has none."], "caution": "Some of these results are doubtful; see the notes after them.", "structure": {"cell": {"a": 5.332, "c": 11.782}, "sites": [["Li", "2a", 0, 0, 0], ["Li", "2c", 0, 0.5, 0.25], ["Ac", "2b", 0, 0, 0.5], ["Pu", "2d", 0, 0.5, 0.75], ["F", "8g", 0.1406, 0.2689, 0.916], ["F", "8g", 0.1585, 0.7713, 0.3263]], "relaxed_in": "r²SCAN", "before_relaxation": {"source": "a calculated one from the Alexandria database", "space_group": "I-4", "cell": {"a": 5.421, "c": 11.791}, "sites": [["Li", "2a", 0, 0, 0], ["Li", "2c", 0, 0.5, 0.25], ["Ac", "2b", 0, 0, 0.5], ["Pu", "2d", 0, 0.5, 0.75], ["F", "8g", 0.1468, 0.2708, 0.9152], ["F", "8g", 0.1643, 0.7723, 0.3278]]}}, "values": {"formation_energy_eV_per_atom": -3.917, "energy_above_hull_meV_per_atom": 64, "cohesive_energy_eV_per_atom": 5.33, "band_gap_eV": 1.01, "gap_is_direct": true, "least_direct_gap_eV": 1.01, "density_g_per_cm3": 6.32, "volume_Å3_per_atom": 13.96, "magnetic_order": "ferromagnetic", "kind_of_order_is_decided_in_this_method": false, "net_moment_μB_per_formula_unit": 5.0, "formation_energy_with_spin_orbit_eV_per_atom": -3.905, "band_gap_with_spin_orbit_eV": 0.85, "dimensions_of_bonding": 3, "is_polar": false, "nearest_neighbours_Å": {"Li–F": 1.9, "Pu–F": 2.37, "Ac–F": 2.48}, "neighbours": {"Li1": "4 F at 1.90 Å [LiF₄ tetrahedron, angles 106 to 117°]", "Li2": "4 F at 1.90 Å [LiF₄ tetrahedron, angles 103 to 124°]", "Ac": "8 F (4 at 2.48 and 4 at 2.53 Å) [AcF₈ triangular dodecahedron]", "Pu": "8 F (4 at 2.37 and 4 at 2.43 Å) [PuF₈ triangular dodecahedron]", "F1": "1 Li at 1.90 Å, 1 Pu at 2.43 Å and 1 Ac at 2.48 Å", "F2": "1 Li at 1.90 Å, 1 Pu at 2.37 Å and 1 Ac at 2.53 Å"}, "shortest_distances_of_other_pairs_Å": {"Li–Ac": 3.77, "Li–Pu": 3.77, "Li–Li": 3.97, "Ac–Pu": 3.97}, "lowest_mixture_of_other_formulas": [{"formula": "AcF3", "space_group": "P6_3cm", "share_of_atoms": 0.333, "formation_energy_eV_per_atom": -4.577, "structure_is_by_analogy": true}, {"formula": "LiF", "space_group": "Fm-3m", "share_of_atoms": 0.333, "formation_energy_eV_per_atom": -3.171, "structure_is_from": "the Materials Project"}, {"formula": "PuF3", "space_group": "P6_3cm", "share_of_atoms": 0.333, "formation_energy_eV_per_atom": -4.194, "structure_is_by_analogy": true}], "energy_above_that_mixture_meV_per_atom": 64}, "notes_on_the_results": {"notes": ["The lowest orders that were compared lie within 1 meV per magnetic atom of each other, so in this method the crystal would order only below about 10 K, if at all, unless other pairs of spins couple more strongly.", "Through its 4 F, each Li shares corners with 4 Ac and 4 Pu. Through its 8 F, Ac shares edges with 4 Pu, and corners with 8 Li. Through its 8 F, Pu shares edges with 4 Ac, and corners with 8 Li.", "The magnetic order is undecided, since the lowest states are too close to rank with confidence.", "A distortion to a lower symmetry strains the crystal by up to 0.4% and shifts atoms by up to 0.03 Å, which is averaged out in the structure that is given. Before that averaging, Pu has 8 F (4 at 2.37, 2 at 2.40 and 2 at 2.46 Å).", "The band gap is direct, at the zone-boundary point k = (0.5, 0, 0.5). Both edges of the gap belong to the majority spin. The conduction bands are as low at the zone-boundary point k = (0, 0, 1), to within 0.01 eV. r²SCAN puts the filled 5f levels of plutonium too high and the empty ones too low, so the real gap may be much wider than r²SCAN's, as it was by 1.5 to 2 eV in our tests of three dioxides. Here k is in the reciprocal axes of the conventional cell.", "A run with spin–orbit coupling can settle in several states, so it was started both afresh and from the saved density of a run without the coupling. The start from the density gives the values with the coupling, since it ended 182 meV per Pu atom below the fresh start, which had a gap of 0.15 eV. These starts can't rule out a still lower state. Each run that read the density was on the DFT code, and its time includes a repeat of the run that saved it."]}, "run_times": {"relaxation_and_ground_state": ["The learned potential PET-OMat, first guess at the structure, which DFT may not use (12 atoms): 6 s on 4 vCPUs (AMD EPYC).", "r²SCAN single point, 8 runs (12 atoms, spin-polarised): from 56 s (75 k-points) to 2.4 min (128 k-points, light settings) on 4 vCPUs (Intel Xeon), summing to 12 min.", "r²SCAN single point, 13 runs (spin-polarised): from 14 s (12 atoms, 256 k-points, light settings) to 2.2 min (12 atoms, 245 k-points) on 16 vCPUs, summing to 15 min.", "r²SCAN relaxation, 4 runs (spin-polarised): from 2.4 min (12 atoms, 245 k-points, 6 steps) to 4.6 min (24 atoms, 60 k-points, 8 steps) on 16 vCPUs, summing to 16 min.", "r²SCAN single point with band energies, 2 runs (12 atoms, 245 k-points, spin-polarised): 65 s (bands at 126 k-points) and 79 s (bands at 46 k-points) on 16 vCPUs (Intel Xeon).", "r²SCAN single point with band energies (12 atoms, 32 k-points, bands at 18 k-points, spin-polarised): 62 s on 4 vCPUs (Intel Xeon).", "r²SCAN+SOC single point with band energies, 2 runs (12 atoms, 32 k-points): 66 s (bands at 18 k-points) and 4.4 min (with a search for the band edges over many further k-points) on 16 vCPUs (Intel Xeon).", "r²SCAN+SOC single point with band energies, 2 runs (12 atoms, 32 k-points): 3.8 min (bands at 18 k-points) and 15 min (with a search for the band edges over many further k-points) on 4 vCPUs (Intel Xeon).", "Together these used 12 vCPU-hours."]}}